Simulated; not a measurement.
{"formula": "InNp2F8", "space_group": "C2/m", "property": "altermagnetism and spin splitting", "method": {"name": "r²SCAN+U (U = 1 eV on Np)", "program": "dft", "known_error": "Its classing of a given order agreed with a second analysis for all 137 antiferromagnets in our tests, so it is as sure as the calculated order and structure."}, "notes": ["In the calculated order, spins are opposed in half of the Np–Np pairs at 3.91 Å and in 1/4 at 3.95 Å. The real crystal's pattern can be another.", "The values leave out spin–orbit coupling.", "The remaining notes are on the crystal's structure and ground state.", "The moments on neptunium are the spins alone, without the orbital moment, which opposes the spin and is usually as large or larger. The real moments on neptunium, and their order, may be quite different, or they may vanish.", "r²SCAN+U can choose the wrong magnetic order, or give one to a crystal that really has none."], "caution": "The crystal's structure or ground state is in some doubt; see the notes after the results.", "structure": {"cell": {"a": 7.228, "b": 11.017, "c": 4.463, "beta": 99.73}, "sites": [["In", "2a", 0, 0, 0], ["Np", "4h", 0, 0.3224, 0.5], ["F", "4g", 0, 0.2663, 0], ["F", "4i", 0.3963, 0, 0.2362], ["F", "8j", 0.191, 0.1474, 0.5753]], "relaxed_in": "r²SCAN+U (U = 1 eV on Np)", "starting_structure": "a calculated one from the Alexandria database"}, "values": {"is_altermagnet": false, "largest_spin_moment_within_a_sphere_μB": 3.15}, "ground_state": {"method": "r²SCAN+U", "program": "dft", "energy_above_hull_meV_per_atom": 117, "magnetic_order": "antiferromagnetic"}, "notes_on_the_results": {"notes": ["It isn't an altermagnet, since a translation takes one spin's atoms to the other's, which makes the two spins' bands the same at every k-point. None of the orders that were searched is one.", "The remaining notes are on the crystal's structure and ground state.", "An order of the f orbitals strains the crystal by up to 0.3% and shifts atoms by up to 0.07 Å, which is averaged out in the structure that is given.", "The ground state's band edges weren't searched for again with spin–orbit coupling, so its gap with that may be too wide."]}}